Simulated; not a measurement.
{"formula": "Bi3OBr7", "space_group": "P3m1", "property": "refractive index and optical absorption", "method": {"name": "r²SCAN+rVV10 by independent particles, moved to HSE06's gap, without excitons, local fields, phonons or spin–orbit coupling", "program": "dft", "known_error": "In our tests on 54 crystals with direct gaps over 1.2 eV, it missed the refractive index measured below the gap by 3% on average, while Abbe numbers were about a quarter too high, and absorption near the edge was often only half the measured."}, "notes": ["Local fields would lower the index and the absorption most for light polarised perpendicular to its layers. In our tests on four layered semiconductors, that index less the one within the layers was 0.2 to 0.6 too high, so a large birefringence may be half the real one, and a small one many times too small or of the wrong sign. If p, d or f levels of Bi form a band edge, spin–orbit coupling mixes them, which can brighten a weak or forbidden transition, though not one that parity forbids.", "The onsets share the error of HSE06's gap. In our tests on 56 compounds of Tl, Pb or Bi, HSE06 without spin–orbit coupling missed the measured gap by 0.5 eV on average, and was usually too wide.", "The remaining notes are on the crystal's structure and ground state.", "The gap of a halide in r²SCAN+rVV10 is typically 25 to 35% too narrow, by our tests.", "With spin–orbit coupling a gap in r²SCAN+rVV10 is usually too narrow, so it needn't be nearer the real one than the gap without."], "caution": "Some of these results are doubtful; see the notes after them.", "structure": {"cell": {"a": 7.972, "c": 6.405}, "sites": [["Bi", "3d", 0.1545, 0.8455, 0], ["O", "1a", 0, 0, 0.1114], ["Br", "1b", "1/3", "2/3", 0.726], ["Br", "3d", 0.5059, 0.4941, 0.2513], ["Br", "3d", 0.8312, 0.1688, 0.7199]], "relaxed_in": "r²SCAN+rVV10", "starting_structure": "a calculated one from the Alexandria database"}, "values": {"refractive_index_at_long_wavelengths": 2.31, "electronic_permittivity": 5.35, "refractive_index_at_589_nm": 2.47, "refractive_index_at_589_nm_by_polarisation": {"across c": 2.5, "along c": 2.4}, "birefringence_at_long_wavelengths": 0.082, "birefringence_at_589_nm": 0.103, "abbe_number": 11, "onset_of_direct_absorption_at_1_per_μm_eV": 3.3, "onset_above_band_gap_eV": 0.55, "onset_of_direct_absorption_at_10_per_μm_eV": 3.52, "direct_absorption_at_589_nm_per_μm": 0, "efficiency_of_an_ideal_solar_cell_0.5_μm_thick_by_direct_absorption_percent": 2.1}, "ground_state": {"method": "r²SCAN+rVV10", "program": "dft", "energy_above_hull_meV_per_atom": 87, "magnetic_order": "none"}, "notes_on_the_results": {"notes": ["Every transition is moved up by 0.53 eV, which makes the least direct gap 3.05 eV, as in HSE06. The band gap in HSE06 is 2.75 eV, and without phonons nothing is absorbed between the two.", "The transition across r²SCAN+rVV10's least direct gap, at Γ, is weak: its Kane energy 2|p|²/m is 0.06 eV, as a mean over polarisations (0.09 across c and 0.00 along c). That is summed over the 2 transitions within about 0.03 eV of the lowest. The first transition at that point whose mean Kane energy is 1 eV or more lies 1.00 eV higher.", "The polarisations' onsets lie close together: their spread, from where one reaches 1 per μm to where all do, is 0.03 eV.", "Up to 10 eV, the mean ε₂, smoothed by 0.1 eV, has a peak of 11 at 5.0 eV.", "Sunlight (AM1.5G) offers 3.5 mA/cm² above the band gap of 2.75 eV, of which a film 500 nm thick on a mirror, with no reflection at its front, absorbs 0.9 by direct transitions. With only the radiative loss of a perfect absorber with that gap, a film's efficiency would be 2.1%.", "Spin–orbit coupling, which is left out, narrows the least direct gap by 0.66 eV, and may move the onsets by as much. The Abbe number would be lower, with the edge so near to blue light. A solar cell's efficiency could be far from this one."]}, "run_times": {"this_property": ["HSE06 single point with band energies (11 atoms, 36 k-points, bands at 3 k-points): 21 s on 16 vCPUs (AMD EPYC).", "r²SCAN+rVV10 single point with independent-particle optics (11 atoms, 60 k-points, 112 bands, k·p interpolation between the k-points): 45 s on 4 vCPUs (Intel Xeon).", "r²SCAN+rVV10 single point with independent-particle optics (11 atoms, 60 k-points, 1 k-point for the optics, 26 empty bands): 40 s on 4 vCPUs (Intel Xeon).", "Together these used 11 vCPU-minutes."]}}